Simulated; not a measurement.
{"formula": "SrOsF6", "space_group": "P-1", "property": "Mössbauer parameters", "of": {"nucleus": "189Os"}, "method": {"name": "r²SCAN", "program": "dft", "known_error": "These runs use the DFT code's usual PAW data, as the ground state did."}, "notes": ["The parameters are for atoms at rest. Velocities are for the γ ray of 36.2 keV. The coupling is eQVzz, for the ground level's tabulated quadrupole moment Q of +860 mb (Stone, IAEA, INDC(NDS)-0833, 2021).", "The hyperfine field rests on the calculated magnetic order, leaves out its orbital and dipolar parts, which can be as large, and isn't given as a value. It has hardly been tested at this nucleus, and may be several times off.", "The isomer shift is against a source of ¹⁸⁹Ir, from the density at the nucleus by a straight line that is fitted to the measured shifts of 5 sites. So few sites, none of them in an alloy, make the known error itself unsure, and three of them are complex ions, which we calculated in salts of our own choice. We haven't compared this nucleus's calculated couplings with measured ones.", "Spin–orbit coupling is left out, which can move the gradients at and beside Os. In our tests it moved some heavy elements' by next to nothing, and Bi's in Bi₂Se₃ by over half.", "The gradients are those of the magnetic state, whose order, uneven filling of the orbitals or slight distortion can give a site a gradient or an asymmetry that the structure's symmetry forbids.", "The gradient at Os depends on how its open d shell is filled, which spin–orbit coupling, left out here, can change. In our tests on four salts of Fe with nearly degenerate d orbitals, the splittings were mostly 1.6 to 3 times too large.", "The remaining notes are on the crystal's structure and ground state.", "The magnetic orders were compared without spin–orbit coupling, which is strong on Os, and can change which is lowest.", "r²SCAN can choose the wrong magnetic order, or give one to a crystal that really has none."], "caution": "The crystal's structure or ground state is in some doubt; see the notes after the results.", "structure": {"cell": {"a": 4.629, "b": 4.658, "c": 4.949, "alpha": 96.63, "beta": 97.39, "gamma": 98.04}, "sites": [["Sr", "1a", 0, 0, 0], ["Os", "1h", 0.5, 0.5, 0.5], ["F", "2i", 0.1579, 0.2622, 0.5744], ["F", "2i", 0.2529, 0.5534, 0.16], ["F", "2i", 0.4449, 0.8445, 0.7488]], "relaxed_in": "r²SCAN", "starting_structure": "a calculated one, made by putting other elements into a structure from the Materials Project or the Crystallography Open Database and relaxing it with the learned potential PET-OMat"}, "values": {"sites": {"Os": {"isomer_shift_mm_per_s": 1.39, "quadrupole_coupling_mm_per_s": 25.14, "Vzz_1e21_V_per_m2": 35.3, "asymmetry": 0.03, "Vzz_axis": "at 15° to its shortest bond (to F)", "contact_hyperfine_field_T": null}}}, "ground_state": {"method": "r²SCAN", "program": "dft", "energy_above_hull_meV_per_atom": 0, "magnetic_order": "antiferromagnetic", "kind_of_order_is_decided_in_this_method": false}, "notes_on_the_results": {"notes": ["At Os the calculation gives a contact hyperfine field of size 94.7 T.", "By Löwdin's projections in the DFT code, Os's d orbitals hold 5.71 electrons, and dxy + dx²−y² − (dxz + dyz)/2 − dz² is +0.69, with z along the axis of Vzz. These counts move charge from anions to cations, so they compare only between sites with like neighbours, and to about 0.03 electron. A positive imbalance makes Vzz more positive, but uneven p orbitals, which aren't counted, often outweigh it.", "The remaining notes are on the crystal's structure and ground state.", "The crystal's relaxation began in space group R-3 with 8 atoms in the primitive cell, and didn't keep that symmetry.", "The magnetic order is undecided, since the lowest states are too close to rank with confidence.", "The gap depends on the order: in r²SCAN and on the same k-points, another state, with a net moment of 2.0 μB per formula unit, has a gap that is 0.17 eV narrower.", "Without a U, the gap in r²SCAN of a compound with moments on an open d shell can be several times too narrow.", "By the formula's charges, its Os has four 5d electrons, and in an octahedron spin–orbit coupling usually leaves such an ion with no moment (J = 0). So the real crystal may well have no moments on Os, and no order of them. In our tests K₂OsBr₆ and Ba₂YIrO₆ kept their moments even with the coupling, though both are really non-magnetic (Warzanowski et al., doi:10.1103/PhysRevB.108.125120, 2023; and Hammerath et al., arXiv:1707.06027, 2017)."]}, "run_times": {"this_property": ["r²SCAN single point with electric field gradients (16 atoms, 210 k-points, spin-polarised): 31 s on 16 vCPUs (Intel Xeon).", "r²SCAN single point (16 atoms, 210 k-points, spin-polarised): 1.7 min on 16 vCPUs (Intel Xeon).", "Together these used 36 vCPU-minutes."]}}